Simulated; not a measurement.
{"formula": "Zr3NiSi3", "space_group": "C2/m", "property": "Bader charges", "method": {"name": "r²SCAN, with Bader's analysis of the density", "program": "our DFT code", "known_error": "In our tests on over 100 crystals, our DFT code's and VASP's mean charges of an element differed by 0.01 e in the median, and by about 0.3 e at most, in perchlorates, where our DFT code's match a calculation with all the electrons."}, "notes": ["Sites are numbered by element in the order of the structure's list, and are given only where an element's atoms differ by 0.05 e or more.", "A Bader charge is not an oxidation state: in a salt it's usually smaller, and in an alloy it also counts how the atoms share the space.", "Our own script averages the atoms' charges, and gives any maximum of the density on a bond between two like atoms of a non-metal or metalloid to those atoms.", "Electrons between the atoms, as in an electride, count as an atom's unless the density has a maximum there."], "structure": {"cell": {"a": 9.854, "b": 3.853, "c": 12.945, "beta": 110.13}, "sites": [["Zr", "4i", 0.0219, 0, 0.3786], ["Zr", "4i", 0.1062, 0, 0.9205], ["Zr", "4i", 0.2472, 0, 0.227], ["Ni", "4i", 0.2609, 0, 0.6026], ["Si", "4i", 0.3621, 0, 0.4567], ["Si", "4i", 0.3861, 0, 0.924], ["Si", "4i", 0.4643, 0, 0.7647]], "relaxed_in": "r²SCAN", "starting_structure": "a calculated one from the Alexandria database"}, "values": {"mean_charges_e": {"Zr": 1.41, "Ni": -0.87, "Si": -1.12}, "charges_of_unlike_sites_e": {"Zr1": 1.5, "Zr2": 1.35, "Zr3": 1.38, "Si1": -0.62, "Si2": -1.41, "Si3": -1.33}, "mean_basin_volumes_Å3": {"Zr": 14.7, "Ni": 14.4, "Si": 18.9}}, "ground_state": {"method": "r²SCAN", "program": "our DFT code", "energy_above_hull_meV_per_atom": 0, "magnetic_order": "none"}, "run_times": {"this_property": ["Our DFT code, r²SCAN single point with Bader charges (14 atoms, 432 k-points): 24 s on 16 vCPUs (AMD EPYC)."]}}